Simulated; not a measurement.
{"formula": "Ca3LaSe4", "space_group": "Cmmm", "property": "relaxed structure and formation energy", "method": {"name": "r²SCAN+rVV10", "program": "dft"}, "notes": ["A learned potential took the relaxation's first steps, and DFT finished it. No distortion of lower symmetry was looked for, except any that an order of spins or orbitals brings, so the crystal may be unstable against one.", "The hull is built from a list of measured and predicted phases of these elements, in the same method. Most of those were relaxed by a learned potential and then loosely by DFT, which in a few left the potential's cell as it was.", "The states at the Fermi level are averaged over about 0.1 eV.", "A label such as Ca1 counts that element's sites, in the structure's order.", "The formation energy is relative to fcc Ca, double hcp La and trigonal Se.", "Our list of phases has no other structure of this formula, so none was compared."], "values": {"formation_energy_eV_per_atom": -2.278, "energy_above_hull_meV_per_atom": 43, "cohesive_energy_eV_per_atom": 4.99, "band_gap_eV": 0.0, "states_at_fermi_level_per_eV_per_atom": 0.26, "unenhanced_sommerfeld_coefficient_mJ_per_K2_per_mol_of_atoms": 0.61, "density_g_per_cm3": 4.53, "volume_Å3_per_atom": 26.33, "magnetic_order": "none", "dimensions_of_bonding": 3, "is_polar": false, "nearest_neighbours_Å": {"Ca–Se": 2.93, "La–Se": 3.01}, "neighbours": {"Ca1": "6 Se (4 at 2.93 and 2 at 2.94 Å) [CaSe₆ octahedron]", "Ca2": "6 Se (4 at 2.97 and 2 at 2.98 Å) [CaSe₆ octahedron]", "La": "6 Se (2 at 3.01 and 4 at 3.02 Å) [LaSe₆ octahedron]", "Se1": "4 Ca (2 at 2.93 and 2 at 2.98 Å) and 2 La at 3.02 Å", "Se2": "5 Ca (1 at 2.94 and 4 at 2.97 Å) and 1 La at 3.01 Å"}, "lowest_mixture_of_other_formulas": [{"formula": "CaSe", "space_group": "Fm-3m", "share_of_atoms": 0.75, "formation_energy_eV_per_atom": -2.337, "structure_is_from": "the Materials Project"}, {"formula": "LaSe", "space_group": "Fm-3m", "share_of_atoms": 0.25, "formation_energy_eV_per_atom": -2.274, "structure_is_from": "the Materials Project"}], "energy_above_that_mixture_meV_per_atom": 43}, "structure": {"cell": {"a": 8.43, "b": 11.904, "c": 4.199}, "sites": [["Ca", "2a", 0, 0, 0], ["Ca", "4f", 0.25, 0.25, 0.5], ["La", "2b", 0.5, 0, 0], ["Se", "4h", 0.2422, 0, 0.5], ["Se", "4i", 0, 0.2471, 0]], "relaxed_in": "r²SCAN+rVV10", "before_relaxation": {"source": "a calculated one from the Alexandria database", "space_group": "Cmmm", "cell": {"a": 8.49, "b": 11.996, "c": 4.232}, "sites": [["Ca", "2a", 0, 0, 0], ["Ca", "4f", 0.25, 0.25, 0.5], ["La", "2b", 0.5, 0, 0], ["Se", "4h", 0.2437, 0, 0.5], ["Se", "4i", 0, 0.2477, 0]]}}, "notes_on_the_results": {"notes": ["Through its 6 Se, Ca1 shares edges with 10 Ca and 2 La, and corners with 6 La. Through its 6 Se, Ca2 shares edges with 8 Ca and 4 La, and corners with 6 Ca (Ca–Se–Ca 177 to 179°). Through its 6 Se, La shares edges with 10 Ca and 2 La, and corners with 6 Ca.", "No lower state came from starting with parallel or opposed spins."], "on_the_method": {"known_error": "On compounds with a large volume per atom in our tests, it missed measured formation enthalpies by 0.06 eV per atom and volumes by 1.7% on average. Its competing phases and elements may have used any of our builds. Put on one zero, their energies agreed within 0.13 meV per atom in nine of ten, but about one magnetic run in fifty ended in another state."}}, "run_times": {"relaxation_and_ground_state": ["The learned potential PET-MAD, first guess at the structure, which DFT may not use (8 atoms): 10 s on 4 vCPUs (AMD EPYC).", "r²SCAN+rVV10 single point, 6 runs (8 atoms): from 9 s (144 k-points, light settings) to 20 s (144 k-points, spin-polarised, light settings) on 4 vCPUs, summing to 86 s.", "r²SCAN+rVV10 single point, 5 runs: from 9 s (16 atoms, 72 k-points, spin-polarised, light settings) to 18 s (16 atoms, 160 k-points, spin-polarised, light settings) on 16 vCPUs (AMD EPYC), summing to 56 s.", "r²SCAN+rVV10 relaxation, 2 runs (8 atoms): 13 s (225 k-points, 5 steps) and 14 s (432 k-points, 3 steps) on 16 vCPUs (AMD EPYC).", "r²SCAN+rVV10 single point with band energies (8 atoms, 240 k-points, bands at 188 k-points): 13 s on 16 vCPUs (AMD EPYC).", "Together these used 32 vCPU-minutes."]}}